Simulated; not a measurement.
{"formula": "Sr6MgZn2", "space_group": "Immm", "property": "magnetic ground state among collinear orders", "method": {"name": "r²SCAN", "program": "dft", "known_error": "On metals with no moment on V to Ni or in an f shell in our tests, it told rightly whether a magnet has a net moment or is an antiferromagnet in 4 of 7, gave moments to 7 of 18 that have no magnetic order, and made weak magnets' moments several times too large. Its competing phases and elements may have used any of our builds. Put on one zero, their energies agreed within 0.13 meV per atom in nine of ten, but about one magnetic run in fifty ended in another state."}, "notes": ["The moments are spins alone, and a site's is that within a sphere whose radius is about 0.4 of its atom's shortest bond.", "A label such as Zn1 counts that element's sites, in the structure's order.", "The polarisation is averaged over about 0.1 eV.", "r²SCAN can give a metal moments that are too large, or that the real one lacks, and can choose the wrong order."], "caution": "Some of these results are doubtful; see the notes after them.", "values": {"magnetic_order": "ferromagnetic", "kind_of_order_is_decided_in_this_method": false, "net_moment_μB_per_formula_unit": 0.29, "magnetisation_T": 0.009, "site_moments_μB": {"Zn1": 0.19}, "spin_polarisation_at_fermi_level_percent": 5, "list_of_orders": [{"order": "parallel spins", "energy_meV_per_magnetic_atom": 0}, {"order": "the ground state's order", "energy_meV_per_magnetic_atom": 10.9}, {"order": "spins opposed in none of the Zn1–Zn1 pairs at 4.02 Å and all at 7.28 Å", "energy_meV_per_magnetic_atom": 39}, {"order": "spins opposed in all of the Zn1–Zn1 pairs at 4.02 Å and all at 7.28 Å", "energy_meV_per_magnetic_atom": 52}]}, "structure": {"cell": {"a": 10.828, "b": 11.301, "c": 11.927}, "sites": [["Sr", "8l", 0, 0.1904, 0.2441], ["Sr", "8m", 0.3167, 0, 0.3328], ["Sr", "8n", 0.2831, 0.1798, 0], ["Mg", "2a", 0, 0, 0], ["Mg", "2c", 0.5, 0.5, 0], ["Zn", "4g", 0, 0.322, 0], ["Zn", "4j", 0.5, 0, 0.1084]], "relaxed_in": "r²SCAN", "starting_structure": "a calculated one from the Alexandria database"}, "ground_state": {"method": "r²SCAN", "program": "dft", "energy_above_hull_meV_per_atom": 19}, "notes_on_the_results": {"notes": ["By their coarse meshes of k-points, the list's energies can be several meV off.", "The magnetic order is undecided, since the lowest states are too close to rank with confidence. The values are for one of them.", "This is the lowest state found from ten collinear starts. The list's distances and energies, per magnetic atom, are from rougher runs with fewer k-points, on the structure relaxed from parallel spins. With the two compared states relaxed and with the full k-points, the best other state lies 3.8 meV per magnetic atom higher. The best other state turns over less often than the simplest orders do, as with two layers up and two down, or unevenly, as with one spin in four. Against parallel spins, the lowest of the simplest lies at +15.7 meV per magnetic atom with the full k-points. The list leaves out further states, from +27 up. The atoms that count as magnetic here are half of the Zn."]}}